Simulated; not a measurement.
{"formula": "Ca4Al2Si2O11", "space_group": "C2", "property": "vacancy", "of": {"defect": "Ca vacancy", "site": ["Ca", "2a", 0, 0, 0], "charge": 0}, "method": {"name": "r²SCAN supercell, relaxed in a fixed cell", "program": "dft", "known_error": "In 25 pure metals the vacancy's energy was 0.3 eV from the measured one on average and up to 1.1 eV off, and five vacancies other than O's in compounds with a gap were 0.2 to 1.1 eV too low; no alloy or metallic compound was checked, and of magnetic compounds only two oxides, whose O vacancies were 0.3 and 0.9 eV too high."}, "notes": ["It is in a supercell of 76 atoms that repeats every 10.4 Å.", "In the compound the chemical potential of Ca is at most its element's, and wherever it is lower, the vacancy costs less by as much.", "Only the neutral defect was calculated, though in a crystal with a gap a charged one may cost less.", "An element's sites are numbered in the order in which the structure lists them.", "The remaining notes are on the crystal's structure and ground state.", "The gap in r²SCAN is typically 20 to 30% too narrow, by our tests."], "caution": "Some of these results are doubtful; see the notes after them.", "values": {"formation_energy_with_its_atom_put_in_its_element_eV": 8.4, "the_same_with_no_atom_moved_eV": 9.47, "element_as": "fcc Ca (space group Fm-3m)", "change_of_net_moment_muB": 2.0}, "structure": {"cell": {"a": 9.146, "b": 5.206, "c": 9.125, "beta": 109.52}, "sites": [["Ca", "2a", 0, 0, 0], ["Ca", "2b", 0, 0.5685, 0.5], ["Ca", "4c", 0.2382, 0.5061, 0.2215], ["Al", "4c", 0.1277, 0.507, 0.8793], ["Si", "4c", 0.1095, 0.0157, 0.3389], ["O", "2a", 0, 0.5334, 0], ["O", "4c", 0.0163, 0.7931, 0.7535], ["O", "4c", 0.0203, 0.2893, 0.2812], ["O", "4c", 0.1662, 0.9541, 0.5193], ["O", "4c", 0.2249, 0.2251, 0.9906], ["O", "4c", 0.2483, 0.9957, 0.2622]], "relaxed_in": "r²SCAN", "starting_structure": "a calculated one from the Materials Cloud three-dimensional crystals database, as copied in the data set Massive Atomic Diversity"}, "ground_state": {"method": "r²SCAN", "program": "dft", "energy_above_hull_meV_per_atom": 34, "magnetic_order": "none"}, "notes_on_the_results": {"notes": ["Of the sites that DFT relaxed, the cheapest is Ca1.", "Relaxing moves the nearest atoms: 10 O by between 0.03 Å inwards and 0.25 Å outwards.", "The crystal's gap in r²SCAN is 5.57 eV, and the vacancy leaves 2.0 empty states about 0.2 eV above the valence band.", "Many real oxides, nitrides and halides trap a hole on one or two anions beside a cation's vacancy, and a functional without exact exchange tends to spread it. So such a vacancy's empty levels may lie much deeper in the gap, and nothing here shows that it is a shallow acceptor.", "A learned potential (PET-OMat) gave DFT its first guess, and found no other low minimum by pushing the atoms around this vacancy. Four further starting structures for DFT, on one of the sites, had a new bond between two of the vacancy's anions. Those gave no clearly lower form. Also relaxed: Ca1 from a starting structure with bonded anions, 0.79 eV higher (its largest move is O's 1.13 Å and its shortest new contact is O–O at 1.53 Å). Further sites were relaxed only with that potential, which puts Ca3 and Ca2 higher, though it can misrank them."]}, "run_times": {"this_property": ["The learned potential PET-OMat, relaxations of a supercell with a vacancy (75 atoms, 3 defect positions): 62 s on 16 vCPUs (Intel Xeon).", "r²SCAN relaxation in a fixed cell, 10 runs (9 k-points): from 13 s (76 atoms, 5 steps) to 2.8 min (75 atoms, spin-polarised, 8 steps) on 16 vCPUs, summing to 12 min.", "r²SCAN single point, 20 runs (75 atoms, spin-polarised): from 20 s to 75 s (both of those: 9 k-points) on 16 vCPUs, summing to 13 min.", "r²SCAN single point, 2 runs (19 atoms): 14 s (36 k-points) and 24 s (108 k-points) on 4 vCPUs (Intel Xeon 6975P-C).", "Together these used 7.1 vCPU-hours.", "Its runs, timed or not, include those on the perfect crystal, but not any shared ones behind its element's energy."]}}